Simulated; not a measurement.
{"formula": "BaCe2CoS5", "space_group": "I4/mcm", "property": "altermagnetism and spin splitting", "method": {"name": "r²SCAN", "program": "dft", "known_error": "Its classing of a given order agreed with a second analysis for all 137 antiferromagnets in our tests, so it is as sure as the calculated order and structure."}, "notes": ["These values belong to the calculated collinear order, which may well not be the real one, and another order would have others.", "The remaining notes are on the crystal's structure and ground state.", "r²SCAN leaves the 4f electron of trivalent Ce at the Fermi level, which can make an insulator a metal. A partly filled 4f shell has several states in r²SCAN, and a calculation can end in one that is up to 0.1 eV per atom above the lowest.", "Beside the open 4f shell of trivalent Ce, Eu or Yb, the gap in r²SCAN usually opens at the 4f levels, and was 4 to 8 times too narrow in our tests on five oxides.", "r²SCAN can choose the wrong magnetic order, or give one to a crystal that really has none."], "caution": "The crystal's structure or ground state is in some doubt; see the notes after the results.", "structure": {"cell": {"a": 7.897, "c": 13.536}, "sites": [["Ba", "4a", 0, 0, 0.25], ["Ce", "8h", 0.163, 0.663, 0], ["Co", "4b", 0, 0.5, 0.25], ["S", "4c", 0, 0, 0], ["S", "16l", 0.147, 0.647, 0.3639]], "relaxed_in": "r²SCAN", "starting_structure": "a measured one from the Crystallography Open Database"}, "values": {"is_altermagnet": false, "largest_spin_moment_within_a_sphere_μB": 2.23, "best_other_order_less_best_altermagnet_meV_per_magnetic_atom": -3.8}, "ground_state": {"method": "r²SCAN", "program": "dft", "energy_above_hull_meV_per_atom": 0, "magnetic_order": "antiferromagnetic", "kind_of_order_is_decided_in_this_method": false}, "notes_on_the_results": {"notes": ["In the calculated order, Co spins are parallel out to 5.58 Å, and opposed in all of the Co–Co pairs at 6.77 Å and in none at 7.90 Å. In the calculated order, Ce spins are opposed in all of the Ce–Ce pairs at 3.64 Å and in half at 4.18 Å. The real crystal's pattern can be another.", "It isn't an altermagnet, since a translation takes one spin's atoms to the other's, which makes the two spins' bands the same at every k-point. Of the orders that were searched, the best altermagnet lies 3.8 meV per Ce or Co atom higher. That compares the best order of each sort on the structure and k-points of the search's rougher runs, and so leaves out what each gains by relaxing.", "The remaining notes are on the crystal's structure and ground state.", "The magnetic order is undecided, since the lowest states are too close to rank with confidence.", "In its magnetic order, a distortion shifts atoms by up to 0.02 Å, which is averaged out in the structure that is given."]}}